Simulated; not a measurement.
{"formula": "C13H16ClN3O2S", "space_group": "P-1", "property": "orbital make-up of the electronic states", "method": {"name": "r²SCAN+rVV10, with Löwdin's projections of the states", "program": "our DFT code", "known_error": "In our tests on 61 crystals, our DFT code and VASP agreed within 0.05 eV on a centre and 1 point on a share nine times in ten, but another choice of orbitals often changes a share by 10 to 60% of itself, and typically moves a centre by 0.1 eV, or by 0.3 for an early metal's d and 0.7 for a metal's p."}, "notes": ["Our DFT code projects the states on free atoms' orbitals, made orthogonal by Löwdin's method, and our own script averages over energy, so counts and shares are approximate.", "A shell's centre is the mean energy of the middle 80% of its filled states, over all its element's atoms, and its marks are the means around their 10% and 90% points. Its count includes its share of the bonds, so a formally empty shell has one too.", "Energies are from the valence-band top, and states are counted down to −12 eV. A shell may have gaps between its marks, so its centre is a mean and needn't be a level. Weight in a distant band can pull a mark far out, and the centre too.", "The shares of the highest filled and the lowest empty state are means over any states that are degenerate with them. Those within 0.3 eV can differ, since a flatter band nearby can outweigh that state.", "The rest of the states lies in shells that aren't named, such as most elements' outer s, or in no orbital, as between the atoms.", "The remaining notes are on the crystal's structure and ground state.", "In a crystal of molecules, the gap in r²SCAN+rVV10 was typically 35 to 45% narrower than by G₀W₀ in our tests."], "caution": "Some of these results are doubtful; see the notes after them.", "values": {"filled_shells": {"C 2p": {"electrons_per_atom": 2.7, "centre_eV": -5.27, "lower_mark_eV": -9.3, "upper_mark_eV": -1.5}, "H 1s": {"electrons_per_atom": 0.6, "centre_eV": -6.08, "lower_mark_eV": -9.9, "upper_mark_eV": -3.3}, "O 2p": {"electrons_per_atom": 4.9, "centre_eV": -3.84, "lower_mark_eV": -8.0, "upper_mark_eV": -1.1}, "N 2p": {"electrons_per_atom": 3.5, "centre_eV": -5.66, "lower_mark_eV": -10.1, "upper_mark_eV": -0.8}, "S 3p": {"electrons_per_atom": 4.4, "centre_eV": -1.39, "lower_mark_eV": -5.0, "upper_mark_eV": -0.3}, "Cl 3p": {"electrons_per_atom": 5.1, "centre_eV": -3.62, "lower_mark_eV": -6.9, "upper_mark_eV": -1.8}}, "shares_within_0.3_eV_of_the_valence_band_top_percent": {"C 2p": 42, "S 3p": 25, "N 2p": 21, "O 2p": 6, "H 1s": 3, "Cl 3p": 1, "the rest": 2}, "shares_within_0.3_eV_of_the_conduction_band_bottom_percent": {"C 2p": 66, "N 2p": 12, "S 3p": 7, "O 2p": 4, "H 1s": 4, "the rest": 6}, "shares_of_the_highest_filled_state_percent": {"C 2p": 48, "N 2p": 25, "S 3p": 14, "O 2p": 7, "H 1s": 3, "Cl 3p": 1, "the rest": 2}, "shares_of_the_lowest_empty_state_percent": {"C 2p": 67, "N 2p": 10, "S 3p": 7, "O 2p": 4, "H 1s": 4, "Cl 3p": 1, "the rest": 7}}, "structure": {"cell": {"a": 4.781, "b": 9.366, "c": 15.768, "alpha": 79.22, "beta": 85.88, "gamma": 84.5}, "sites": [["C", "2i", 0.0628, 0.0245, 0.1717], ["C", "2i", 0.0728, 0.8733, 0.7015], ["C", "2i", 0.1042, 0.0308, 0.2571], ["C", "2i", 0.1256, 0.3058, 0.7198], ["C", "2i", 0.1537, 0.8907, 0.8726], ["C", "2i", 0.2257, 0.4545, 0.6965], ["C", "2i", 0.3243, 0.3367, 0.9774], ["C", "2i", 0.2877, 0.785, 0.7452], ["C", "2i", 0.304, 0.6354, 0.5684], ["C", "2i", 0.3284, 0.7964, 0.8304], ["C", "2i", 0.3802, 0.5205, 0.7435], ["C", "2i", 0.4673, 0.4602, 0.8321], ["C", "2i", 0.4734, 0.6702, 0.7059], ["H", "2i", 0.042, 0.8702, 0.6344], ["H", "2i", 0.0437, 0.4726, 0.5791], ["H", "2i", 0.0678, 0.411, 0.8705], ["H", "2i", 0.1042, 0.6878, 0.2729], ["H", "2i", 0.19, 0.3939, 0.0215], ["H", "2i", 0.0771, 0.1301, 0.5202], ["H", "2i", 0.1908, 0.2457, 0.6676], ["H", "2i", 0.2095, 0.246, 0.7796], ["H", "2i", 0.1861, 0.9001, 0.9385], ["H", "2i", 0.2717, 0.9621, 0.291], ["H", "2i", 0.3931, 0.0942, 0.5378], ["H", "2i", 0.2854, 0.2211, 0.9921], ["H", "2i", 0.3103, 0.3265, 0.2764], ["H", "2i", 0.5432, 0.348, 0.9876], ["H", "2i", 0.4131, 0.223, 0.4226], ["H", "2i", 0.501, 0.7309, 0.8634], ["O", "2i", 0.2507, 0.0799, 0.5001], ["O", "2i", 0.2918, 0.5257, 0.1474], ["N", "2i", 0.1597, 0.5255, 0.6136], ["N", "2i", 0.2707, 0.3982, 0.8883], ["N", "2i", 0.4742, 0.6953, 0.612], ["S", "2i", 0.2708, 0.6888, 0.4602], ["Cl", "2i", 0.2818, 0.9064, 0.1184]], "relaxed_in": "r²SCAN+rVV10", "starting_structure": "a measured one from the Crystallography Open Database"}, "ground_state": {"method": "r²SCAN+rVV10", "program": "our DFT code", "energy_above_hull_meV_per_atom": 197, "magnetic_order": "none"}, "notes_on_the_results": {"notes": ["What a shell has below the lowest energy that is counted, as in the 2s bands of N, O and F, is left out, so its count can be short. That limit may run through a band here, so the marks and centres of N 2p may depend on it.", "The remaining notes are on the crystal's structure and ground state.", "Its volume ends 7% smaller than in the measured structure from which it began. The calculation leaves out thermal and zero-point expansion."]}, "run_times": {"this_property": ["Our DFT code, r²SCAN+rVV10 single point with density of states (72 atoms, 54 k-points, 288-point k-mesh for the density of states): 2.1 min on 16 vCPUs (AMD EPYC)."]}}